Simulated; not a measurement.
{"formula": "Co3Be2Si", "space_group": "P-3m1", "property": "electric field gradients and quadrupole couplings", "method": {"name": "r²SCAN", "program": "dft", "known_error": "In our tests on 74 crystals, 83 quadrupole couplings of various elements lay typically 10% from the measured ones, and within 25% four times in five, though small ones can be far off."}, "notes": ["The gradients are for atoms at rest. Vzz is the tensor's principal value of largest size. A coupling is the size of eQVzz/h, for the isotope's tabulated quadrupole moment Q (Stone, IAEA, INDC(NDS)-0833, 2021). A site's number counts its element's sites in the structure's order."], "caution": "Some of these results are doubtful; see the notes after them.", "structure": {"cell": {"a": 3.714, "c": 4.557}, "sites": [["Co", "1a", 0, 0, 0], ["Co", "2d", "1/3", "2/3", 0.3316], ["Be", "2d", "1/3", "2/3", 0.8433], ["Si", "1b", 0, 0, 0.5]], "relaxed_in": "r²SCAN", "starting_structure": "a guess, made by putting other elements into another crystal's structure, and relaxing or resizing it with learned potentials"}, "values": {"sites": {"Co1": {"Vzz_1e21_V_per_m2": 1.26, "asymmetry": 0.0, "Vzz_axis": "along c (towards a neighbouring Si)", "isotope": "59Co", "quadrupole_coupling_size_MHz": 12.8, "highest_NQR_line_MHz": 2.74}, "Co2": {"Vzz_1e21_V_per_m2": -0.85, "asymmetry": 0.0, "Vzz_axis": "along c (towards a neighbouring Be)", "isotope": "59Co", "quadrupole_coupling_size_MHz": 8.6, "highest_NQR_line_MHz": 1.84}, "Be": {"Vzz_1e21_V_per_m2": 0.01}, "Si": {"Vzz_1e21_V_per_m2": 0.11, "asymmetry": 0.0}}}, "ground_state": {"method": "r²SCAN", "program": "dft", "energy_above_hull_meV_per_atom": 0, "magnetic_order": "none"}, "notes_on_the_results": {"notes": ["By Löwdin's projections, Co1's d orbitals hold 7.98 electrons, and dxy + dx²−y² − (dxz + dyz)/2 − dz² is +0.02, with z along the axis of Vzz; Co2's d orbitals hold 8.01 electrons, and dxy + dx²−y² − (dxz + dyz)/2 − dz² is −0.02, with z along the axis of Vzz. These counts move charge from anions to cations, so they compare only between sites with like neighbours, and to about 0.03 electron. A positive imbalance makes Vzz more positive, but uneven p orbitals, which aren't counted, often outweigh it.", "At Be and Si, a coarser mesh of k-points may change the gradient by up to a quarter, or by 0.04 × 10²¹ V/m² where it is small.", "At Be the asymmetry comes out as 0.00, and 9Be's coupling and highest NQR line as 0.016 and 0.008 MHz. Only Vzz is given as a value, and it shows only that the gradient is near zero, since in a metal so small a one may be mostly the k-mesh's noise."]}, "run_times": {"this_property": ["r²SCAN single point with electric field gradients (6 atoms, 7,776 k-points): 14 s on 16 vCPUs (Intel Xeon).", "r²SCAN single point with electric field gradients (6 atoms, 4,046 k-points): 32 s on 4 vCPUs (Intel Xeon).", "r²SCAN single point (6 atoms, 1,859 k-points): 15 s on 4 vCPUs (Intel Xeon).", "Together these used 6.9 vCPU-minutes."]}}